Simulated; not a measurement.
{"formula": "BiScSbO6", "space_group": "P-31c", "property": "band gap", "method": {"name": "HSE06, without phonons or spin–orbit coupling, but for the values that name the coupling", "program": "dft", "known_error": "In our tests HSE06 closed several narrow gaps, of up to 0.3 eV, and an optical one of 0.75 eV. A zero can also be false where the real crystal has a lower symmetry."}, "notes": ["The calculation keeps the crystal's symmetry, so it could miss a gap that needs orbitals or charges to order, or atoms to pair.", "The remaining notes are on the crystal's structure and ground state.", "By the formula's charges, its Bi or Sb has a partly filled s shell, so in the real crystal those ions may split into two valences and open a gap. In our tests BaBiO₃, SrBiO₃ and BiO₂ were metals with one Bi site, but had gaps in lower forms with two."], "values": {"band_gap_eV": 0.0, "band_gap_with_spin_orbit_eV": 0.0}, "structure": {"cell": {"a": 5.361, "c": 9.352}, "sites": [["Bi", "2b", 0, 0, 0], ["Sc", "2c", "1/3", "2/3", 0.25], ["Sb", "2d", "2/3", "1/3", 0.25], ["O", "12i", 0.0158, 0.3609, 0.6351]], "relaxed_in": "r²SCAN", "starting_structure": "a calculated one from the Alexandria database"}, "ground_state": {"method": "r²SCAN", "program": "dft", "energy_above_hull_meV_per_atom": 108, "band_gap_eV": 0.0, "band_gap_with_spin_orbit_eV": 0.0, "magnetic_order": "none"}, "notes_on_the_results": {"notes": ["The valence and conduction bands overlap, by at least 0.10 eV.", "When HSE06 is made self-consistent with spin–orbit coupling, any gap is still under 0.05 eV."]}, "run_times": {"this_property": ["HSE06 single point with band energies (18 atoms, 75 k-points, bands at 11 k-points): 64 s on 16 vCPUs (Intel Xeon).", "HSE06+SOC single point with band energies (18 atoms, 75 k-points, bands at 2 k-points): 7.7 min on 32 vCPUs (Intel Xeon).", "Together these used 4.4 vCPU-hours."]}}